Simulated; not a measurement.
{"formula": "TlAsO3", "space_group": "R-3", "property": "relaxed structure and formation energy", "method": {"name": "r²SCAN+rVV10", "program": "our DFT code", "known_error": "On layered crystals in our tests, it missed measured formation enthalpies by 0.08 eV per atom and volumes by 1.9% on average. Its competing phases and elements may have used any of our builds. Put on one zero, their energies agreed within 0.13 meV per atom in nine of ten, but about one magnetic run in fifty ended in another state."}, "notes": ["A learned potential took the relaxation's first steps, and DFT finished it. No distortion of lower symmetry was looked for, except any that an order of spins or orbitals brings, so the crystal may be unstable against one.", "The values with spin–orbit coupling rest on a further run, with no atom moved. All the others leave it out. In our tests on six compounds, our DFT code and VASP differed by 0.01 eV per atom on average in the coupling's effect on the formation energy.", "The hull is built from a list of measured and predicted phases of these elements, in the same method. Most of those were relaxed by a learned potential and then loosely by DFT, which in a few left the potential's cell as it was.", "Without spin–orbit coupling, which lowers free atoms of Tl, Pb, Bi and Po, the cohesive energy is too high.", "The formation energy is relative to hcp Tl, grey As and O₂ molecules.", "Our list of phases has no other structure of this formula, so none was compared.", "The gap in r²SCAN+rVV10 is typically 20 to 30% too narrow, by our tests.", "With spin–orbit coupling a gap in r²SCAN+rVV10 is usually too narrow, so it needn't be nearer the real one than the gap without."], "values": {"formation_energy_eV_per_atom": -1.29, "energy_above_hull_meV_per_atom": 0, "cohesive_energy_eV_per_atom": 4.08, "band_gap_eV": 2.56, "gap_is_direct": false, "least_direct_gap_eV": 2.89, "density_g_per_cm3": 6.99, "volume_Å3_per_atom": 15.56, "magnetic_order": "none", "formation_energy_with_spin_orbit_eV_per_atom": -1.258, "band_gap_with_spin_orbit_eV": 2.44, "least_direct_gap_with_spin_orbit_eV": 2.75, "dimensions_of_bonding": 2, "is_polar": false, "nearest_neighbours_Å": {"As–O": 1.84, "Tl–O": 2.48}, "neighbours": {"Tl": "3 O at 2.48 Å [TlO₃ trigonal pyramid]", "As": "6 O at 1.84 Å [AsO₆ octahedron, angles 80 to 98°]", "O": "2 As at 1.84 Å (100° apart) and 1 Tl at 2.48 Å"}, "shortest_distances_of_other_pairs_Å": {"Tl–Tl": 3.57}, "lowest_mixture_of_other_formulas": [{"formula": "TlAs2O6", "space_group": "P-31m", "share_of_atoms": 0.554, "formation_energy_eV_per_atom": -1.296, "structure_is_from": "OQMD"}, {"formula": "Tl3AsO4", "space_group": "P6_3", "share_of_atoms": 0.369, "formation_energy_eV_per_atom": -1.202, "structure_is_from": "the Materials Project"}, {"formula": "As2O3", "space_group": "P2_1/c", "share_of_atoms": 0.077, "formation_energy_eV_per_atom": -1.299, "structure_is_from": "the Materials Project"}], "energy_above_that_mixture_meV_per_atom": -28}, "structure": {"cell": {"a": 4.878, "c": 22.651}, "sites": [["Tl", "6c", 0, 0, 0.1181], ["As", "6c", 0, 0, 0.3333], ["O", "18f", 0.0001, 0.3822, 0.0456]], "relaxed_in": "r²SCAN+rVV10", "before_relaxation": {"source": "a calculated one, made by putting other elements into a structure from the Materials Project or the Crystallography Open Database and relaxing it with the learned potential PET-OMat", "space_group": "R-3", "cell": {"a": 4.98, "c": 24.98}, "sites": [["Tl", "6c", 0, 0, 0.1088], ["As", "6c", 0, 0, 0.3333], ["O", "18f", 0, 0.3849, 0.0423]]}}, "notes_on_the_results": {"notes": ["Through its 3 O, Tl shares corners with 6 As. Through its 6 O, As shares edges with 3 As, and corners with 6 Tl.", "The strongest bonds, judged by their lengths, form layers, and the shortest contact between those is Tl–Tl at 3.57 Å.", "No moments survive from a start with parallel spins.", "The band gap is indirect, from Γ to a point near k = (0.33, 0.29, 0.33). The least direct gap lies at Γ. Here k is in the reciprocal axes of the conventional cell."]}, "run_times": {"relaxation_and_ground_state": ["The learned potential PET-MAD, first guess at the structure, which DFT may not use (10 atoms): 18 s on 4 vCPUs (Intel Xeon).", "Our DFT code, r²SCAN+rVV10 single point, 2 runs (10 atoms): 7 s (49 k-points) and 11 s (64 k-points, spin-polarised) on 4 vCPUs (AMD EPYC).", "Our DFT code, r²SCAN+rVV10 relaxation, 3 runs (10 atoms): from 6 s (64 k-points, 2 steps) to 20 s (64 k-points, 9 steps) on 4 vCPUs, summing to 40 s.", "Our DFT code, r²SCAN+rVV10 single point with band energies, 3 runs (10 atoms, 64 k-points): from 4 s (bands at 19 k-points) to 7 s (bands at 69 k-points) on 4 vCPUs, summing to 17 s.", "Our DFT code, r²SCAN+rVV10+SOC single point with band energies, 2 runs (10 atoms, 49 k-points): 8 s (bands at 11 k-points) and 10 s (with a search for the band edges over many further k-points) on 4 vCPUs (AMD EPYC 9R45).", "Together these used 7.4 vCPU-minutes."]}}